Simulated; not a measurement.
{"material": "amorphous Tm₂O₃ on monolayer MoSe₂", "family": "amorphous insulators on monolayer channels", "design": {"channel": "MoSe2", "host": "Tm", "guest": null, "share": 0.4, "nitrogen": 0}, "what": "one periodic stack of amorphous Tm₂O₃ and monolayer MoSe₂, with two interfaces", "formula": "Mo12Tm46H8O73Se24", "method": "A stack is periodic, with one perfect trigonal prismatic sheet of 12 formula units between the two faces of a film of the insulator. The film was melted and quenched alone by the learned potential PET-MAD, with every mass set to 25 u, and four hydrogens on each face, which extra anions balance (two H₂O in an oxide). Restraints kept it within 21 Å, the anions apart, and each hydrogen on an anion near its face. That potential, with D3's dispersion, laid the sheet on the film and set the stack's height. Then r²SCAN+rVV10 relaxed its atoms for up to about eight steps at Γ, and r²SCAN at one other k-point lined up the sheet and the film's middle by the potentials at their atoms. The insulator's edges are medians over 6 cells of the glass alone, which PET-MAD quenched and r²SCAN relaxed. They are from PBE0 with 1/ε∞ of exact exchange, in one snapshot of PET-MAD's zero-point and 300 K vibrations. The sheet is cut from the 2H crystal, as r²SCAN+rVV10 relaxes that. Its edges are the free sheet's in HSE06, each moved as spin–orbit coupling moves r²SCAN's. The code is our DFT code, but for the crystal, the spin–orbit shifts and the glass's ε∞, which are VASP's.", "check_against_measurements": {"summary": "This method failed its check, against 20 barriers for holes by photoemission on MoS₂ and WS₂ of one or more layers. A change of insulator was 1.31 eV off (root mean square), where 0.5 was allowed and predicting no change gives 1.28. The values were 1.0 eV off, and the worst, one each of TiO₂ and ZnO, 2.5 eV. Three changes of channel on silica were 0.95 eV off, against 0.57. Six conduction edges by internal photoemission were from 0.4 eV too low to 1.4 eV too high. These figures are from before hydrogen was tethered to the anions in the melt. The channel's gap, which the barrier for electrons subtracts, is unchecked, as are the density, the permittivity and the bonds.", "properties": {}}, "known_limit": "Where our DFT code holds a lanthanide's 4f shell in the core, it uses pslibrary's PAW files with an added f projector. That projector was set by agreement with VASP, so a repeat in VASP isn't wholly independent.", "caveats": ["The barriers rest on the dipoles of the film's faces, which the potential and the assumed amount of hydrogen set, and the standard errors leave that out. The potential feels no long-range field, and nothing keeps a film unpolarised. So a stack's barriers are for the film's middle, between faces whose own can differ by 2 eV. An insulator that is grown on a sheet may meet it quite differently, and its screening of the sheet's gap isn't included.", "A stack has a gap if r²SCAN gives it over 0.3 eV at its one k-point. The others are averaged in, and the mean is unsound if they are the majority.", "The learned potential treated Tm as Lu. DFT has Tm with its 4f shell in the core, so the edges leave out any 4f levels.", "By our own rule, a cell is partly crystallised if its cations' strongest Bragg peak is over half a perfect crystal's. Glassy ones have 0.15 to 0.4 of it, and some lie between.", "The hybrid's gaps of these glasses can miss those of real films by about 2 eV either way. Silica's is 9.9 eV against a measured 8.9 (Afanas'ev and Stesmans, 2000).", "The quick quench leaves defects in some films, such as molecules of water, or silicon with under four anions."], "this_stack": {"electron_barrier_ev": 3.029, "hole_barrier_ev": 0.829, "r2scan_gap_at_one_k_point_ev": 1.458}, "mean_of_all_stacks": {"electron_barrier_ev": 2.892, "hole_barrier_ev": 0.966, "percent_with_a_gap": 100.0}, "partly_crystallised": false, "strongest_bragg_peak_of_the_cations": 0.347, "closest_pair_across_without_hydrogen": {"atoms": "Se–O", "angstrom": 2.92}, "hydrogens_on_no_anion": 0, "oxygens_with_two_or_more_hydrogens": 0, "quench_ps": 15.6, "structure_from_learned_potential": {"lattice_angstrom": [[11.46, 0.0, 0.0], [-5.73, 9.924, 0.0], [0.0, 0.0, 22.867]], "sites_fractional": [["Mo", 0.1529, 0.6574, 0.074], ["Se", 0.8196, 0.3252, 0.0014], ["Se", 0.8223, 0.3265, 0.1459], ["Mo", 0.3205, 0.9918, 0.0746], ["Se", 0.988, 0.6587, 0.0012], ["Se", 0.9871, 0.6595, 0.146], ["Mo", 0.1537, 0.1589, 0.0714], ["Se", 0.8219, 0.8253, 0.0008], ["Se", 0.8206, 0.8252, 0.1453], ["Mo", 0.3208, 0.4937, 0.0713], ["Se", 0.9867, 0.1592, 0.9995], ["Se", 0.9888, 0.159, 0.1449], ["Mo", 0.4899, 0.8258, 0.0749], ["Se", 0.1531, 0.4926, 0.9995], ["Se", 0.1547, 0.4911, 0.145], ["Mo", 0.4882, 0.3262, 0.0717], ["Se", 0.1554, 0.9913, 0.0009], ["Se", 0.1536, 0.9942, 0.1452], ["Mo", 0.655, 0.6588, 0.073], ["Se", 0.3215, 0.326, 0.9988], ["Se", 0.3203, 0.3275, 0.142], ["Mo", 0.8218, 0.992, 0.0732], ["Se", 0.4897, 0.6608, 0.0006], ["Se", 0.4876, 0.6577, 0.1448], ["Mo", 0.6562, 0.1588, 0.0744], ["Se", 0.3222, 0.8247, 0.0042], ["Se", 0.3209, 0.8244, 0.1469], ["Mo", 0.8216, 0.4924, 0.0736], ["Se", 0.4885, 0.1556, 0.0019], ["Se", 0.4892, 0.1619, 0.1448], ["Mo", 0.9877, 0.8255, 0.0733], ["Se", 0.6562, 0.4929, 1.0], ["Se", 0.6532, 0.4902, 0.145], ["Mo", 0.9877, 0.3256, 0.0726], ["Se", 0.6546, 0.9912, 0.0026], ["Se", 0.6567, 0.9928, 0.147], ["O", 0.336, 0.2128, 0.2598], ["O", 0.3124, 0.7392, 0.401], ["O", 0.6289, 0.7381, 0.4735], ["O", 0.3735, 0.0558, 0.6173], ["O", 0.4772, 0.7946, 0.2979], ["Tm", 0.9724, 0.9675, 0.7773], ["Tm", 0.1455, 0.3202, 0.6959], ["Tm", 0.3015, 0.1232, 0.6938], ["Tm", 0.9254, 0.7234, 0.6823], ["Tm", 0.3328, 0.5759, 0.8107], ["Tm", 0.6067, 0.5604, 0.3343], ["O", 0.2076, 0.8629, 0.3044], ["Tm", 0.2546, 0.6969, 0.3092], ["O", 0.9698, 0.759, 0.7762], ["Tm", 0.1202, 0.6498, 0.447], ["O", 0.0795, 0.4152, 0.633], ["O", 0.3086, 0.2952, 0.7375], ["Tm", 0.8106, 0.7506, 0.4316], ["O", 0.072, 0.9263, 0.6529], ["O", 0.66, 0.1252, 0.6601], ["O", 0.0329, 0.4796, 0.5123], ["Tm", 0.6731, 0.5165, 0.5984], ["O", 0.8416, 0.0588, 0.8057], ["O", 0.3391, 0.5583, 0.528], ["O", 0.1585, 0.0322, 0.541], ["O", 0.0083, 0.4662, 0.394], ["O", 0.7019, 0.5249, 0.7044], ["Tm", 0.9928, 0.7401, 0.3011], ["Tm", 0.1916, 0.8831, 0.5915], ["O", 0.1909, 0.0305, 0.7715], ["Tm", 0.2086, 0.6418, 0.6886], ["O", 0.2222, 0.4976, 0.3067], ["Tm", 0.6592, 0.1381, 0.3569], ["O", 0.7768, 0.4883, 0.8273], ["Tm", 0.0102, 0.2485, 0.8472], ["O", 0.4639, 0.7515, 0.8646], ["O", 0.761, 0.2866, 0.7588], ["O", 0.7958, 0.1622, 0.5211], ["Tm", 0.687, 0.2811, 0.8439], ["O", 0.8916, 0.3393, 0.8657], ["Tm", 0.3308, 0.0692, 0.3232], ["O", 0.4357, 0.5373, 0.3876], ["O", 0.9655, 0.9166, 0.2808], ["O", 0.2334, 0.3808, 0.8463], ["Tm", 0.9714, 0.0655, 0.3434], ["O", 0.1999, 0.2528, 0.6091], ["Tm", 0.6461, 0.8636, 0.8116], ["Tm", 0.0138, 0.0452, 0.6072], ["O", 0.973, 0.7013, 0.3988], ["O", 0.0141, 0.3261, 0.761], ["O", 0.6067, 0.9645, 0.4185], ["Tm", 0.3706, 0.7421, 0.5638], ["O", 0.7786, 0.3239, 0.303], ["Tm", 0.1861, 0.8385, 0.786], ["O", 0.3067, 0.5275, 0.7157], ["O", 0.8903, 0.6534, 0.592], ["O", 0.6388, 0.9344, 0.7287], ["O", 0.9199, 0.9677, 0.4408], ["O", 0.45, 0.096, 0.3977], ["O", 0.2415, 0.8474, 0.6958], ["O", 0.6861, 0.5308, 0.4187], ["O", 0.5454, 0.6228, 0.781], ["Tm", 0.8291, 0.4807, 0.37], ["Tm", 0.2841, 0.3509, 0.3179], ["Tm", 0.9611, 0.5057, 0.5988], ["O", 0.3407, 0.2887, 0.4738], ["O", 0.4045, 0.908, 0.7926], ["Tm", 0.6028, 0.3188, 0.2649], ["O", 0.0388, 0.5856, 0.2902], ["Tm", 0.6386, 0.1505, 0.5696], ["Tm", 0.2783, 0.2181, 0.8262], ["O", 0.6285, 0.0612, 0.8688], ["Tm", 0.7444, 0.6339, 0.7896], ["O", 0.7422, 0.3641, 0.6028], ["O", 0.7752, 0.5627, 0.295], ["O", 0.9815, 0.1071, 0.6939], ["Tm", 0.3784, 0.2262, 0.5616], ["O", 0.7147, 0.7709, 0.358], ["O", 0.0754, 0.1023, 0.8503], ["Tm", 0.7325, 0.957, 0.4995], ["O", 0.7974, 0.8134, 0.845], ["Tm", 0.4733, 0.522, 0.4779], ["O", 0.2538, 0.8199, 0.5068], ["Tm", 0.8174, 0.1424, 0.7261], ["Tm", 0.1382, 0.1205, 0.4614], ["Tm", 0.9152, 0.2942, 0.453], ["O", 0.7992, 0.808, 0.7175], ["Tm", 0.9519, 0.4783, 0.7857], ["Tm", 0.4338, 0.9622, 0.4627], ["Tm", 0.421, 0.903, 0.8802], ["O", 0.8721, 0.1784, 0.3689], ["O", 0.484, 0.3336, 0.6431], ["O", 0.1721, 0.6287, 0.7885], ["Tm", 0.0049, 0.3769, 0.3079], ["O", 0.7254, 0.2977, 0.4233], ["O", 0.8027, 0.9318, 0.5853], ["O", 0.0747, 0.2349, 0.2897], ["O", 0.1805, 0.1331, 0.3693], ["O", 0.1746, 0.682, 0.6008], ["O", 0.5733, 0.6233, 0.6282], ["O", 0.5145, 0.3366, 0.3429], ["O", 0.9836, 0.5655, 0.6947], ["O", 0.4917, 0.1512, 0.5111], ["O", 0.2182, 0.8684, 0.881], ["O", 0.4656, 0.4852, 0.262], ["O", 0.5416, 0.9299, 0.537], ["O", 0.5239, 0.1169, 0.2848], ["Tm", 0.157, 0.3895, 0.552], ["Tm", 0.6444, 0.3041, 0.6906], ["Tm", 0.5262, 0.7628, 0.3872], ["O", 0.0668, 0.2486, 0.4844], ["O", 0.474, 0.1529, 0.7349], ["Tm", 0.4776, 0.4933, 0.7013], ["Tm", 0.4685, 0.965, 0.7028], ["O", 0.5617, 0.4237, 0.5248], ["O", 0.4722, 0.2471, 0.8652], ["O", 0.4371, 0.785, 0.6505], ["Tm", 0.5395, 0.3003, 0.4393], ["Tm", 0.661, 0.8253, 0.6548], ["H", 0.4542, 0.5479, 0.2382], ["H", 0.5332, 0.8336, 0.2642], ["H", 0.2785, 0.1765, 0.2262], ["H", 0.0014, 0.9624, 0.2442], ["H", 0.4759, 0.2757, 0.9052], ["H", 0.696, 0.0771, 0.8977], ["H", 0.1526, 0.851, 0.9107], ["H", 0.8319, 0.8341, 0.8843]]}, "structure_after_r2scan": {"lattice_angstrom": [[11.46, 0.0, 0.0], [-5.73, 9.924, 0.0], [0.0, 0.0, 22.867]], "sites_fractional": [["Mo", 0.1015, 0.6211, 0.0722], ["Se", 0.7674, 0.289, 0.9989], ["Se", 0.7694, 0.2892, 0.1444], ["Mo", 0.2703, 0.9551, 0.0722], ["Se", 0.9363, 0.6227, 0.9987], ["Se", 0.9365, 0.6228, 0.1454], ["Mo", 0.1032, 0.1243, 0.0703], ["Se", 0.7693, 0.7885, 0.9996], ["Se", 0.769, 0.7893, 0.1452], ["Mo", 0.2692, 0.4568, 0.0704], ["Se", 0.9358, 0.1232, 0.9977], ["Se", 0.9376, 0.1236, 0.144], ["Mo", 0.4363, 0.7877, 0.0727], ["Se", 0.1014, 0.4559, 0.9979], ["Se", 0.1022, 0.4545, 0.1445], ["Mo", 0.4349, 0.2877, 0.0707], ["Se", 0.1026, 0.9548, 0.9995], ["Se", 0.104, 0.9579, 0.1436], ["Mo", 0.6021, 0.6229, 0.0723], ["Se", 0.27, 0.29, 0.9971], ["Se", 0.2694, 0.2921, 0.1422], ["Mo", 0.7707, 0.9562, 0.0719], ["Se", 0.4372, 0.6234, 0.9985], ["Se", 0.4345, 0.6216, 0.1442], ["Mo", 0.602, 0.1222, 0.0723], ["Se", 0.2701, 0.7871, 0.0004], ["Se", 0.2689, 0.7874, 0.1455], ["Mo", 0.7704, 0.4568, 0.0717], ["Se", 0.4355, 0.1195, 0.9988], ["Se", 0.4359, 0.123, 0.1446], ["Mo", 0.9355, 0.7883, 0.0722], ["Se", 0.6036, 0.4574, 0.9994], ["Se", 0.6012, 0.4539, 0.144], ["Mo", 0.9356, 0.2892, 0.0709], ["Se", 0.6023, 0.9546, 0.0007], ["Se", 0.604, 0.9561, 0.1453], ["O", 0.3226, 0.2068, 0.2548], ["O", 0.3264, 0.7465, 0.4013], ["O", 0.6406, 0.7459, 0.4707], ["O", 0.3946, 0.0692, 0.6171], ["O", 0.4861, 0.7941, 0.295], ["Tm", 0.9877, 0.9795, 0.7768], ["Tm", 0.1634, 0.3323, 0.6993], ["Tm", 0.3182, 0.1367, 0.6938], ["Tm", 0.9368, 0.7308, 0.6839], ["Tm", 0.3489, 0.588, 0.8137], ["Tm", 0.6158, 0.5657, 0.329], ["O", 0.2196, 0.8709, 0.3027], ["Tm", 0.2646, 0.7012, 0.3099], ["O", 0.9876, 0.7686, 0.7778], ["Tm", 0.1349, 0.6573, 0.4489], ["O", 0.1011, 0.4292, 0.6354], ["O", 0.3278, 0.3086, 0.7399], ["Tm", 0.82, 0.7548, 0.4301], ["O", 0.085, 0.9357, 0.6543], ["O", 0.6776, 0.1377, 0.6625], ["O", 0.0488, 0.4854, 0.5135], ["Tm", 0.6862, 0.5238, 0.5973], ["O", 0.8533, 0.0701, 0.81], ["O", 0.3523, 0.5662, 0.5271], ["O", 0.175, 0.0439, 0.5429], ["O", 0.0253, 0.4759, 0.3941], ["O", 0.7184, 0.5361, 0.7093], ["Tm", 0.0052, 0.7476, 0.3006], ["Tm", 0.2088, 0.8935, 0.5938], ["O", 0.2053, 0.043, 0.7715], ["Tm", 0.227, 0.6528, 0.6899], ["O", 0.2341, 0.5023, 0.3042], ["Tm", 0.6741, 0.1437, 0.3568], ["O", 0.8017, 0.505, 0.8335], ["Tm", 0.0279, 0.2596, 0.8498], ["O", 0.482, 0.7643, 0.8696], ["O", 0.778, 0.3009, 0.7629], ["O", 0.7999, 0.1693, 0.5198], ["Tm", 0.7063, 0.2965, 0.8484], ["O", 0.9082, 0.348, 0.8717], ["Tm", 0.3481, 0.0807, 0.32], ["O", 0.4489, 0.5445, 0.3849], ["O", 0.9713, 0.9191, 0.2769], ["O", 0.2526, 0.3916, 0.8491], ["Tm", 0.9791, 0.066, 0.3433], ["O", 0.2178, 0.2622, 0.6133], ["Tm", 0.6598, 0.8651, 0.8116], ["Tm", 0.0291, 0.0568, 0.6085], ["O", 0.9854, 0.7071, 0.3975], ["O", 0.0298, 0.3381, 0.7645], ["O", 0.621, 0.9714, 0.4176], ["Tm", 0.3855, 0.75, 0.5644], ["O", 0.7975, 0.3289, 0.3026], ["Tm", 0.2045, 0.8528, 0.7867], ["O", 0.3254, 0.5403, 0.7197], ["O", 0.9055, 0.6611, 0.5937], ["O", 0.6549, 0.9448, 0.7303], ["O", 0.9315, 0.9731, 0.4384], ["O", 0.4672, 0.1046, 0.3947], ["O", 0.2598, 0.8606, 0.6966], ["O", 0.695, 0.534, 0.4139], ["O", 0.5642, 0.6381, 0.785], ["Tm", 0.8451, 0.489, 0.3694], ["Tm", 0.2938, 0.3516, 0.3161], ["Tm", 0.9769, 0.5147, 0.6005], ["O", 0.3504, 0.2975, 0.4734], ["O", 0.4231, 0.9145, 0.7939], ["Tm", 0.6336, 0.3302, 0.2621], ["O", 0.0496, 0.5921, 0.288], ["Tm", 0.6462, 0.1582, 0.5714], ["Tm", 0.2959, 0.2265, 0.8277], ["O", 0.6489, 0.0786, 0.872], ["Tm", 0.7641, 0.6461, 0.7942], ["O", 0.7558, 0.3737, 0.6042], ["O", 0.7836, 0.5602, 0.2911], ["O", 0.9963, 0.1178, 0.6972], ["Tm", 0.3927, 0.2366, 0.5618], ["O", 0.7283, 0.7766, 0.3552], ["O", 0.092, 0.1113, 0.8532], ["Tm", 0.7467, 0.9668, 0.4993], ["O", 0.8189, 0.8283, 0.8478], ["Tm", 0.483, 0.5276, 0.4759], ["O", 0.2666, 0.8291, 0.5072], ["Tm", 0.832, 0.1542, 0.7292], ["Tm", 0.1491, 0.1253, 0.4621], ["Tm", 0.9296, 0.3027, 0.455], ["O", 0.8123, 0.8181, 0.7213], ["Tm", 0.9705, 0.4937, 0.7875], ["Tm", 0.4468, 0.97, 0.462], ["Tm", 0.4436, 0.9208, 0.8814], ["O", 0.8894, 0.1876, 0.3704], ["O", 0.502, 0.3469, 0.6439], ["O", 0.1898, 0.6427, 0.7911], ["Tm", 0.0178, 0.3805, 0.3079], ["O", 0.7391, 0.3057, 0.421], ["O", 0.8173, 0.9429, 0.5857], ["O", 0.0824, 0.2354, 0.2874], ["O", 0.1907, 0.1385, 0.3682], ["O", 0.1899, 0.6921, 0.6019], ["O", 0.5909, 0.6336, 0.6303], ["O", 0.5202, 0.3383, 0.3351], ["O", 0.9997, 0.5753, 0.6962], ["O", 0.5038, 0.161, 0.5089], ["O", 0.2509, 0.9136, 0.8809], ["O", 0.4654, 0.4982, 0.2579], ["O", 0.5543, 0.9385, 0.5362], ["O", 0.5415, 0.1253, 0.2811], ["Tm", 0.1735, 0.3961, 0.5544], ["Tm", 0.6616, 0.3169, 0.6931], ["Tm", 0.5394, 0.7697, 0.3862], ["O", 0.0684, 0.2423, 0.4922], ["O", 0.489, 0.1633, 0.7362], ["Tm", 0.4975, 0.5054, 0.7044], ["Tm", 0.4861, 0.9761, 0.7039], ["O", 0.5757, 0.4325, 0.5229], ["O", 0.4957, 0.2733, 0.8695], ["O", 0.4532, 0.7945, 0.6513], ["Tm", 0.5509, 0.307, 0.4368], ["Tm", 0.6766, 0.8361, 0.6561], ["H", 0.4389, 0.5654, 0.2521], ["H", 0.5426, 0.8524, 0.2644], ["H", 0.2384, 0.1577, 0.2341], ["H", 0.0221, 0.9746, 0.2442], ["H", 0.5111, 0.3325, 0.9023], ["H", 0.7414, 0.0941, 0.8719], ["H", 0.1844, 0.9227, 0.9031], ["H", 0.8666, 0.8667, 0.8837]]}, "definitions": "The barrier for holes is the channel's valence edge less the insulator's, and that for electrons is the insulator's conduction edge less the channel's. By our own rule, the glass's valence edge passes over one filled level for every 20 anions, which in oxides usually puts it 0.2 to 0.7 eV under the highest, and with nitrogen can put it further. Its conduction edge passes over up to as many empty levels that are spread over fewer than ten atoms.", "run_times": ["r²SCAN and HSE06 on the channel in our DFT code, 2 runs (3 to 12 atoms): 10 to 58 s each on 16 vCPUs (AMD EPYC).", "melt, quench and vibrations of the glass with PET-MAD, 6 runs (100 atoms): 1,040 to 2,305 s each on 4 vCPUs (AMD EPYC, Intel Xeon).", "r²SCAN relaxation of the glass in our DFT code, 6 runs (100 atoms): 101 to 878 s each on 16 vCPUs (AMD EPYC, Intel Xeon).", "levels of the glass in our DFT code, once with HSE06 and twice with dielectric-dependent PBE0, 6 runs (100 atoms): 205 to 472 s each on 16 vCPUs (AMD EPYC, Intel Xeon).", "melt and quench of the film with PET-MAD, 16 runs (127 atoms): 1,389 to 2,762 s each on 4 vCPUs (AMD EPYC).", "relaxation of the sheet on the film with PET-MAD and D3, 16 runs (163 atoms): 242 to 741 s each on 4 vCPUs (AMD EPYC, Intel Xeon).", "r²SCAN+rVV10 relaxation of the stack in our DFT code, 16 runs (163 atoms): 78 to 341 s each on 16 vCPUs (AMD EPYC, Intel Xeon)."]}